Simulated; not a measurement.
{"material": "amorphous La₀.₆Al₀.₄O₁.₅ on GaN", "family": "amorphous insulators on GaN and silicon carbide", "design": {"channel": "GaN", "host": "La", "guest": "Al", "share": 0.4, "nitrogen": 0}, "what": "one periodic stack of amorphous La₀.₆Al₀.₄O₁.₅ and GaN(0001), with two interfaces", "formula": "Al17Ga120La25H18N120O72", "method": "Quenched from the melt with the learned potential PET-MAD, and partly relaxed in r²SCAN with the channel's inner planes held. The barriers use this stack's line-up, HSE06 edges for the channel, and dielectric-dependent PBE0 edges for the vibrating glass. The channel is two mirrored halves, whose backs are capped with hydrogen and face each other across a gap.", "check_against_measurements": {"summary": "Barriers for holes were compared with 18 photoemission values from three groups, mostly of simple oxides on GaN. A change of insulator within one group's values was 0.63 eV off, against 1.03 eV for predicting no change, but among the metal oxides alone it was hardly better than predicting no change. Barriers for electrons failed the same check (1.6 eV off, no better than no change), and oxynitrides, the interface's own dipole and the other properties are unchecked.", "properties": {"barrier for holes": {"bar": "missed, with an error in a change of 0.63 eV, where 0.5 was allowed and predicting no change gives 1.03", "least_change_taken_as_resolved": "0.65 eV"}}, "failed": {"barrier for electrons": "an error in a change of 1.63 eV, against a bar of 0.50 and 1.60 for predicting no change"}}, "known_limit": "Against 12 measured cases on GaN and SiC, ten of this method's conduction edges were within about 0.8 eV, as often high as low. MgO's was about 3 eV too low, and that of an oxide of Al and Ti 1.5 eV too high. So a change in the barrier for electrons between insulators was no better than predicting none.", "caveats": ["By our own rule, a cell is partly crystallised if its cations' strongest Bragg peak is over half a perfect crystal's. Glassy ones have 0.15 to 0.4 of it, and some lie between.", "The hybrid's gaps of these glasses can miss those of real films by about 2 eV either way. Silica's is 9.9 eV against a measured 8.9 (Afanas'ev and Stesmans, 2000), and MgO's barriers on GaN are 2.3 eV for holes and 0.1 for electrons, against a measured 1.2 and 2.8 (Supardan and colleagues, 2019)."], "against_photoemission": "This very pair wasn't compared. In the check's La₂O₃ on GaN, the barrier for holes is 0.97 eV below one group's measured value. This design may miss by another amount.", "quench_ps": 13.8, "partly_crystallised": false, "strongest_bragg_peak_of_the_cations": 0.211, "barriers_ev": {"electrons": 1.044, "holes": 1.77}, "r2scan_gap_at_one_k_point_ev": 2.304, "largest_force_left_ev_angstrom": 0.099, "structure_from_learned_potential": {"lattice_angstrom": [[9.567, 5.524, 0.0], [-9.567, 5.524, 0.0], [0.0, 0.0, 46.73]], "sites_fractional": [["Ga", 0.0008, 0.5005, 0.602], ["Ga", 0.1625, 0.8385, 0.6026], ["Ga", 0.9982, 0.0028, 0.595], ["Ga", 0.1607, 0.3344, 0.6002], ["Ga", 0.332, 0.6734, 0.6031], ["Ga", 0.3328, 0.1717, 0.5976], ["Ga", 0.4946, 0.5002, 0.6013], ["Ga", 0.6703, 0.8289, 0.6009], ["Ga", 0.4957, 0.0021, 0.5995], ["Ga", 0.6701, 0.3301, 0.6002], ["Ga", 0.8309, 0.6601, 0.601], ["Ga", 0.823, 0.1538, 0.6002], ["N", 0.1657, 0.6711, 0.5885], ["N", 0.3278, 0.0004, 0.5864], ["N", 0.1667, 0.173, 0.5846], ["N", 0.3284, 0.5034, 0.5881], ["N", 0.5012, 0.8336, 0.5884], ["N", 0.5044, 0.3375, 0.5872], ["N", 0.6644, 0.6609, 0.5869], ["N", 0.8275, 0.9949, 0.5846], ["N", 0.6631, 0.1637, 0.5857], ["N", 0.8355, 0.4981, 0.5868], ["N", 0.9954, 0.8306, 0.5867], ["N", 0.9918, 0.3287, 0.5879], ["Ga", 0.1668, 0.6674, 0.5459], ["Ga", 0.3322, 0.9993, 0.5447], ["Ga", 0.1672, 0.1684, 0.5436], ["Ga", 0.3329, 0.5009, 0.5455], ["Ga", 0.5003, 0.8329, 0.5457], ["Ga", 0.5016, 0.3348, 0.545], ["Ga", 0.6667, 0.666, 0.5451], ["Ga", 0.8315, 0.9994, 0.5437], ["Ga", 0.6663, 0.1665, 0.5445], ["Ga", 0.834, 0.4998, 0.5451], ["Ga", 0.9996, 0.8317, 0.5448], ["Ga", 0.9986, 0.3327, 0.5454], ["N", 0.0, 0.5, 0.5311], ["N", 0.1667, 0.8333, 0.5311], ["N", 0.0, 0.0, 0.5311], ["N", 0.1667, 0.3333, 0.5311], ["N", 0.3333, 0.6667, 0.5311], ["N", 0.3333, 0.1667, 0.5311], ["N", 0.5, 0.5, 0.5311], ["N", 0.6667, 0.8333, 0.5311], ["N", 0.5, 0.0, 0.5311], ["N", 0.6667, 0.3333, 0.5311], ["N", 0.8333, 0.6667, 0.5311], ["N", 0.8333, 0.1667, 0.5311], ["Ga", 0.0, 0.5, 0.4893], ["Ga", 0.1667, 0.8333, 0.4893], ["Ga", 0.0, 0.0, 0.4893], ["Ga", 0.1667, 0.3333, 0.4893], ["Ga", 0.3333, 0.6667, 0.4893], ["Ga", 0.3333, 0.1667, 0.4893], ["Ga", 0.5, 0.5, 0.4893], ["Ga", 0.6667, 0.8333, 0.4893], ["Ga", 0.5, 0.0, 0.4893], ["Ga", 0.6667, 0.3333, 0.4893], ["Ga", 0.8333, 0.6667, 0.4893], ["Ga", 0.8333, 0.1667, 0.4893], ["N", 0.1667, 0.6667, 0.4756], ["N", 0.3333, 1.0, 0.4756], ["N", 0.1667, 0.1667, 0.4756], ["N", 0.3333, 0.5, 0.4756], ["N", 0.5, 0.8333, 0.4756], ["N", 0.5, 0.3333, 0.4756], ["N", 0.6667, 0.6667, 0.4756], ["N", 0.8333, 1.0, 0.4756], ["N", 0.6667, 0.1667, 0.4756], ["N", 0.8333, 0.5, 0.4756], ["N", 0.0, 0.8333, 0.4756], ["N", 1.0, 0.3333, 0.4756], ["Ga", 0.1667, 0.6667, 0.4337], ["Ga", 0.3333, 1.0, 0.4337], ["Ga", 0.1667, 0.1667, 0.4337], ["Ga", 0.3333, 0.5, 0.4337], ["Ga", 0.5, 0.8333, 0.4337], ["Ga", 0.5, 0.3333, 0.4337], ["Ga", 0.6667, 0.6667, 0.4337], ["Ga", 0.8333, 1.0, 0.4337], ["Ga", 0.6667, 0.1667, 0.4337], ["Ga", 0.8333, 0.5, 0.4337], ["Ga", 0.0, 0.8333, 0.4337], ["Ga", 1.0, 0.3333, 0.4337], ["N", 0.0, 0.5, 0.42], ["N", 0.1667, 0.8333, 0.42], ["N", 0.0, 0.0, 0.42], ["N", 0.1667, 0.3333, 0.42], ["N", 0.3333, 0.6667, 0.42], ["N", 0.3333, 0.1667, 0.42], ["N", 0.5, 0.5, 0.42], ["N", 0.6667, 0.8333, 0.42], ["N", 0.5, 0.0, 0.42], ["N", 0.6667, 0.3333, 0.42], ["N", 0.8333, 0.6667, 0.42], ["N", 0.8333, 0.1667, 0.42], ["Ga", 0.0, 0.5, 0.3781], ["Ga", 0.1667, 0.8333, 0.3781], ["Ga", 0.0, 0.0, 0.3781], ["Ga", 0.1667, 0.3333, 0.3781], ["Ga", 0.3333, 0.6667, 0.3781], ["Ga", 0.3333, 0.1667, 0.3781], ["Ga", 0.5, 0.5, 0.3781], ["Ga", 0.6667, 0.8333, 0.3781], ["Ga", 0.5, 0.0, 0.3781], ["Ga", 0.6667, 0.3333, 0.3781], ["Ga", 0.8333, 0.6667, 0.3781], ["Ga", 0.8333, 0.1667, 0.3781], ["N", 0.1667, 0.6667, 0.3644], ["N", 0.3333, 1.0, 0.3644], ["N", 0.1667, 0.1667, 0.3644], ["N", 0.3333, 0.5, 0.3644], ["N", 0.5, 0.8333, 0.3644], ["N", 0.5, 0.3333, 0.3644], ["N", 0.6667, 0.6667, 0.3644], ["N", 0.8333, 1.0, 0.3644], ["N", 0.6667, 0.1667, 0.3644], ["N", 0.8333, 0.5, 0.3644], ["N", 0.0, 0.8333, 0.3644], ["N", 1.0, 0.3333, 0.3644], ["H", 0.3333, 1.0, 0.3426], ["H", 0.1667, 0.1667, 0.3426], ["H", 0.3333, 0.5, 0.3426], ["H", 0.5, 0.8333, 0.3426], ["H", 0.6667, 0.6667, 0.3426], ["H", 0.6667, 0.1667, 0.3426], ["H", 0.8333, 0.5, 0.3426], ["H", 0.0, 0.8333, 0.3426], ["H", 1.0, 0.3333, 0.3426], ["Ga", 0.0015, 0.5026, 0.0027], ["Ga", 0.1686, 0.8356, 0.0021], ["Ga", 0.9993, 0.997, 0.9994], ["Ga", 0.1688, 0.332, 0.0015], ["Ga", 0.3352, 0.666, 0.999], ["Ga", 0.3369, 0.1659, 0.0045], ["Ga", 0.5004, 0.5023, 0.998], ["Ga", 0.6668, 0.8336, 0.0016], ["Ga", 0.5022, 0.9999, 0.9986], ["Ga", 0.6715, 0.3346, 0.999], ["Ga", 0.8312, 0.6667, 0.001], ["Ga", 0.8357, 0.1676, 0.0001], ["N", 0.1708, 0.6678, 0.0147], ["N", 0.3384, 0.9984, 0.0148], ["N", 0.1649, 0.1628, 0.0151], ["N", 0.3352, 0.5011, 0.0133], ["N", 0.499, 0.8325, 0.0134], ["N", 0.5052, 0.3387, 0.0132], ["N", 0.664, 0.6662, 0.0143], ["N", 0.8354, 0.0003, 0.0136], ["N", 0.6678, 0.1664, 0.0135], ["N", 0.8336, 0.5015, 0.0142], ["N", 0.9994, 0.8329, 0.0142], ["N", 0.0013, 0.3335, 0.0137], ["Ga", 0.168, 0.6669, 0.056], ["Ga", 0.3347, 0.9992, 0.0562], ["Ga", 0.1656, 0.1657, 0.0562], ["Ga", 0.3344, 0.5008, 0.0552], ["Ga", 0.4993, 0.8333, 0.0553], ["Ga", 0.5021, 0.3357, 0.0553], ["Ga", 0.6658, 0.6662, 0.0557], ["Ga", 0.8341, 0.0002, 0.0555], ["Ga", 0.6664, 0.1664, 0.0552], ["Ga", 0.8328, 0.5, 0.0558], ["Ga", 0.9998, 0.8336, 0.0558], ["Ga", 1.0, 0.3328, 0.0557], ["N", 0.0, 0.5, 0.0693], ["N", 0.1667, 0.8333, 0.0693], ["N", 0.0, 0.0, 0.0693], ["N", 0.1667, 0.3333, 0.0693], ["N", 0.3333, 0.6667, 0.0693], ["N", 0.3333, 0.1667, 0.0693], ["N", 0.5, 0.5, 0.0693], ["N", 0.6667, 0.8333, 0.0693], ["N", 0.5, 0.0, 0.0693], ["N", 0.6667, 0.3333, 0.0693], ["N", 0.8333, 0.6667, 0.0693], ["N", 0.8333, 0.1667, 0.0693], ["Ga", 0.0, 0.5, 0.1112], ["Ga", 0.1667, 0.8333, 0.1112], ["Ga", 0.0, 0.0, 0.1112], ["Ga", 0.1667, 0.3333, 0.1112], ["Ga", 0.3333, 0.6667, 0.1112], ["Ga", 0.3333, 0.1667, 0.1112], ["Ga", 0.5, 0.5, 0.1112], ["Ga", 0.6667, 0.8333, 0.1112], ["Ga", 0.5, 0.0, 0.1112], ["Ga", 0.6667, 0.3333, 0.1112], ["Ga", 0.8333, 0.6667, 0.1112], ["Ga", 0.8333, 0.1667, 0.1112], ["N", 0.1667, 0.6667, 0.1249], ["N", 0.3333, 1.0, 0.1249], ["N", 0.1667, 0.1667, 0.1249], ["N", 0.3333, 0.5, 0.1249], ["N", 0.5, 0.8333, 0.1249], ["N", 0.5, 0.3333, 0.1249], ["N", 0.6667, 0.6667, 0.1249], ["N", 0.8333, 1.0, 0.1249], ["N", 0.6667, 0.1667, 0.1249], ["N", 0.8333, 0.5, 0.1249], ["N", 0.0, 0.8333, 0.1249], ["N", 1.0, 0.3333, 0.1249], ["Ga", 0.1667, 0.6667, 0.1667], ["Ga", 0.3333, 1.0, 0.1667], ["Ga", 0.1667, 0.1667, 0.1667], ["Ga", 0.3333, 0.5, 0.1667], ["Ga", 0.5, 0.8333, 0.1667], ["Ga", 0.5, 0.3333, 0.1667], ["Ga", 0.6667, 0.6667, 0.1667], ["Ga", 0.8333, 1.0, 0.1667], ["Ga", 0.6667, 0.1667, 0.1667], ["Ga", 0.8333, 0.5, 0.1667], ["Ga", 0.0, 0.8333, 0.1667], ["Ga", 1.0, 0.3333, 0.1667], ["N", 0.0, 0.5, 0.1804], ["N", 0.1667, 0.8333, 0.1804], ["N", 0.0, 0.0, 0.1804], ["N", 0.1667, 0.3333, 0.1804], ["N", 0.3333, 0.6667, 0.1804], ["N", 0.3333, 0.1667, 0.1804], ["N", 0.5, 0.5, 0.1804], ["N", 0.6667, 0.8333, 0.1804], ["N", 0.5, 0.0, 0.1804], ["N", 0.6667, 0.3333, 0.1804], ["N", 0.8333, 0.6667, 0.1804], ["N", 0.8333, 0.1667, 0.1804], ["Ga", 0.0, 0.5, 0.2223], ["Ga", 0.1667, 0.8333, 0.2223], ["Ga", 0.0, 0.0, 0.2223], ["Ga", 0.1667, 0.3333, 0.2223], ["Ga", 0.3333, 0.6667, 0.2223], ["Ga", 0.3333, 0.1667, 0.2223], ["Ga", 0.5, 0.5, 0.2223], ["Ga", 0.6667, 0.8333, 0.2223], ["Ga", 0.5, 0.0, 0.2223], ["Ga", 0.6667, 0.3333, 0.2223], ["Ga", 0.8333, 0.6667, 0.2223], ["Ga", 0.8333, 0.1667, 0.2223], ["N", 0.1667, 0.6667, 0.236], ["N", 0.3333, 1.0, 0.236], ["N", 0.1667, 0.1667, 0.236], ["N", 0.3333, 0.5, 0.236], ["N", 0.5, 0.8333, 0.236], ["N", 0.5, 0.3333, 0.236], ["N", 0.6667, 0.6667, 0.236], ["N", 0.8333, 1.0, 0.236], ["N", 0.6667, 0.1667, 0.236], ["N", 0.8333, 0.5, 0.236], ["N", 0.0, 0.8333, 0.236], ["N", 1.0, 0.3333, 0.236], ["H", 0.3333, 1.0, 0.2578], ["H", 0.1667, 0.1667, 0.2578], ["H", 0.3333, 0.5, 0.2578], ["H", 0.5, 0.8333, 0.2578], ["H", 0.6667, 0.6667, 0.2578], ["H", 0.6667, 0.1667, 0.2578], ["H", 0.8333, 0.5, 0.2578], ["H", 0.0, 0.8333, 0.2578], ["H", 1.0, 0.3333, 0.2578], ["O", 0.784, 0.1111, 0.6389], ["O", 0.0241, 0.8963, 0.7737], ["O", 0.6935, 0.1092, 0.7037], ["O", 0.3328, 0.6889, 0.6439], ["O", 0.83, 0.1537, 0.9604], ["O", 0.6783, 0.0094, 0.9101], ["La", 0.3488, 0.0546, 0.6694], ["Al", 0.6665, 0.6873, 0.946], ["O", 0.018, 0.4977, 0.642], ["La", 0.5816, 0.912, 0.6644], ["O", 0.1496, 0.855, 0.6425], ["O", 0.7191, 0.7316, 0.9104], ["Al", 0.0092, 0.7292, 0.7776], ["O", 0.522, 0.3118, 0.7751], ["O", 0.3273, 0.1508, 0.9657], ["O", 0.1706, 0.7369, 0.7775], ["O", 0.8769, 0.5722, 0.9013], ["Al", 0.6843, 0.0023, 0.9474], ["O", 0.7873, 0.0247, 0.759], ["La", 0.003, 0.7041, 0.8563], ["La", 0.9845, 0.7903, 0.928], ["O", 0.7175, 0.6277, 0.7072], ["O", 0.9675, 0.0466, 0.8116], ["Al", 0.1836, 0.1564, 0.9523], ["La", 0.4967, 0.2391, 0.9305], ["La", 0.6085, 0.6501, 0.8664], ["O", 0.0679, 0.4434, 0.7889], ["La", 0.7608, 0.8101, 0.7857], ["O", 0.7901, 0.9091, 0.7068], ["O", 0.2343, 0.1941, 0.9163], ["Al", 0.8715, 0.6302, 0.7181], ["O", 0.5116, 0.534, 0.9581], ["O", 0.1885, 0.5688, 0.7121], ["O", 0.2433, 0.1656, 0.8049], ["O", 0.7365, 0.5214, 0.8516], ["O", 0.287, 0.1564, 0.7458], ["O", 0.8862, 0.4943, 0.7013], ["O", 0.3198, 0.4073, 0.7826], ["O", 0.3156, 0.1926, 0.6364], ["La", 0.3156, 0.5142, 0.6698], ["La", 0.7089, 0.4456, 0.8016], ["Al", 0.6489, 0.7355, 0.7161], ["O", 0.4785, 0.1324, 0.8373], ["O", 0.6017, 0.5932, 0.8037], ["O", 0.9138, 0.67, 0.8094], ["La", 0.2998, 0.4459, 0.9218], ["O", 0.6961, 0.2955, 0.8953], ["Al", 0.7102, 0.4569, 0.8867], ["O", 0.5133, 0.994, 0.7676], ["O", 0.3843, 0.6374, 0.8892], ["O", 0.0237, 0.006, 0.9591], ["O", 0.1506, 0.3211, 0.6416], ["O", 0.6931, 0.3247, 0.6396], ["Al", 0.1548, 0.168, 0.6485], ["La", 0.3866, 0.9348, 0.8112], ["O", 0.6668, 0.8405, 0.961], ["La", 0.1364, 0.3048, 0.8219], ["Al", 0.803, 0.0646, 0.722], ["O", 0.0499, 0.9097, 0.8837], ["Al", 0.0975, 0.9987, 0.8054], ["O", 0.3676, 0.6813, 0.7902], ["La", 0.8999, 0.851, 0.6629], ["O", 0.6874, 0.3323, 0.96], ["O", 0.0059, 0.0333, 0.6335], ["O", 0.4188, 0.0492, 0.8983], ["O", 0.8088, 0.6828, 0.9626], ["Al", 0.4315, 0.5656, 0.7993], ["O", 0.8345, 0.6452, 0.641], ["La", 0.6317, 0.1021, 0.8669], ["O", 0.8825, 0.6021, 0.7549], ["La", 0.1122, 0.6792, 0.6735], ["O", 0.7544, 0.2663, 0.7664], ["O", 0.5257, 0.9953, 0.9589], ["O", 0.5434, 0.4319, 0.8969], ["La", 0.9844, 0.4094, 0.7413], ["O", 0.696, 0.0507, 0.8133], ["O", 0.6928, 0.8188, 0.6402], ["Al", 0.821, 0.023, 0.8314], ["O", 0.3735, 0.546, 0.8361], ["O", 0.1674, 0.2266, 0.8622], ["O", 0.0085, 0.7938, 0.7061], ["O", 0.4369, 0.8507, 0.8548], ["O", 0.5932, 0.73, 0.7512], ["La", 0.0747, 0.0421, 0.7274], ["O", 0.0144, 0.5219, 0.9633], ["La", 0.2807, 0.1005, 0.8665], ["La", 0.8549, 0.2942, 0.6658], ["O", 0.7385, 0.8447, 0.8377], ["O", 0.0614, 0.3345, 0.9102], ["O", 0.4994, 0.705, 0.6972], ["O", 0.1619, 0.9164, 0.8283], ["O", 0.1638, 0.707, 0.914], ["La", 0.5304, 0.1753, 0.7347], ["O", 0.1791, 0.6371, 0.8365], ["O", 0.1619, 0.8168, 0.9633], ["O", 0.5066, 0.2638, 0.694], ["O", 0.1452, 0.0965, 0.6826], ["O", 0.9755, 0.2085, 0.72], ["La", 0.8812, 0.3615, 0.9292], ["O", 0.4785, 0.5018, 0.6412], ["O", 0.4768, 0.0058, 0.6386], ["O", 0.1878, 0.3114, 0.9632], ["O", 0.3137, 0.6603, 0.9585], ["Al", 0.3354, 0.6652, 0.8544], ["La", 0.3833, 0.7602, 0.7372], ["Al", 0.3475, 0.2668, 0.7758], ["O", 0.3711, 0.9122, 0.7056], ["Al", 0.6951, 0.0925, 0.7772], ["O", 0.8768, 0.149, 0.8577], ["La", 0.6325, 0.4586, 0.6656], ["Al", 0.1869, 0.613, 0.7986], ["La", 0.987, 0.1141, 0.896], ["La", 0.4077, 0.847, 0.9139], ["Al", 0.1626, 0.6682, 0.9505]]}, "structure_after_r2scan": {"lattice_angstrom": [[9.567, 5.524, 0.0], [-9.567, 5.524, 0.0], [0.0, 0.0, 46.73]], "sites_fractional": [["Ga", 0.0019, 0.5005, 0.6024], ["Ga", 0.1632, 0.8381, 0.6024], ["Ga", 0.999, 0.0027, 0.5949], ["Ga", 0.1619, 0.3344, 0.6], ["Ga", 0.3334, 0.6728, 0.6026], ["Ga", 0.3341, 0.1711, 0.5974], ["Ga", 0.4956, 0.4999, 0.6012], ["Ga", 0.6709, 0.8294, 0.6007], ["Ga", 0.4967, 0.0026, 0.5995], ["Ga", 0.6719, 0.3308, 0.6001], ["Ga", 0.8317, 0.6607, 0.6006], ["Ga", 0.8244, 0.1548, 0.6004], ["N", 0.1666, 0.6709, 0.5884], ["N", 0.3286, 0.0001, 0.5862], ["N", 0.1679, 0.173, 0.5845], ["N", 0.3295, 0.503, 0.5878], ["N", 0.5023, 0.8343, 0.588], ["N", 0.5054, 0.3374, 0.587], ["N", 0.6648, 0.6612, 0.5867], ["N", 0.8288, 0.9958, 0.5846], ["N", 0.6643, 0.164, 0.5856], ["N", 0.8374, 0.499, 0.5866], ["N", 0.9964, 0.831, 0.5865], ["N", 0.9933, 0.3293, 0.5877], ["Ga", 0.1667, 0.6673, 0.546], ["Ga", 0.3322, 0.9992, 0.5447], ["Ga", 0.1674, 0.1685, 0.5436], ["Ga", 0.333, 0.5009, 0.5455], ["Ga", 0.5004, 0.8331, 0.5457], ["Ga", 0.5019, 0.3349, 0.5451], ["Ga", 0.6667, 0.666, 0.5451], ["Ga", 0.8315, 0.9995, 0.5438], ["Ga", 0.6664, 0.1665, 0.5446], ["Ga", 0.8344, 0.5, 0.5451], ["Ga", 0.9997, 0.8317, 0.5448], ["Ga", 0.9987, 0.3329, 0.5455], ["N", 0.0, 0.5, 0.5311], ["N", 0.1667, 0.8333, 0.5311], ["N", 0.0, 0.0, 0.5311], ["N", 0.1667, 0.3333, 0.5311], ["N", 0.3333, 0.6667, 0.5311], ["N", 0.3333, 0.1667, 0.5311], ["N", 0.5, 0.5, 0.5311], ["N", 0.6667, 0.8333, 0.5311], ["N", 0.5, 0.0, 0.5311], ["N", 0.6667, 0.3333, 0.5311], ["N", 0.8333, 0.6667, 0.5311], ["N", 0.8333, 0.1667, 0.5311], ["Ga", 0.0, 0.5, 0.4893], ["Ga", 0.1667, 0.8333, 0.4893], ["Ga", 0.0, 0.0, 0.4893], ["Ga", 0.1667, 0.3333, 0.4893], ["Ga", 0.3333, 0.6667, 0.4893], ["Ga", 0.3333, 0.1667, 0.4893], ["Ga", 0.5, 0.5, 0.4893], ["Ga", 0.6667, 0.8333, 0.4893], ["Ga", 0.5, 0.0, 0.4893], ["Ga", 0.6667, 0.3333, 0.4893], ["Ga", 0.8333, 0.6667, 0.4893], ["Ga", 0.8333, 0.1667, 0.4893], ["N", 0.1667, 0.6667, 0.4756], ["N", 0.3333, 1.0, 0.4756], ["N", 0.1667, 0.1667, 0.4756], ["N", 0.3333, 0.5, 0.4756], ["N", 0.5, 0.8333, 0.4756], ["N", 0.5, 0.3333, 0.4756], ["N", 0.6667, 0.6667, 0.4756], ["N", 0.8333, 1.0, 0.4756], ["N", 0.6667, 0.1667, 0.4756], ["N", 0.8333, 0.5, 0.4756], ["N", 0.0, 0.8333, 0.4756], ["N", 1.0, 0.3333, 0.4756], ["Ga", 0.1667, 0.6667, 0.4337], ["Ga", 0.3333, 1.0, 0.4337], ["Ga", 0.1667, 0.1667, 0.4337], ["Ga", 0.3333, 0.5, 0.4337], ["Ga", 0.5, 0.8333, 0.4337], ["Ga", 0.5, 0.3333, 0.4337], ["Ga", 0.6667, 0.6667, 0.4337], ["Ga", 0.8333, 1.0, 0.4337], ["Ga", 0.6667, 0.1667, 0.4337], ["Ga", 0.8333, 0.5, 0.4337], ["Ga", 0.0, 0.8333, 0.4337], ["Ga", 1.0, 0.3333, 0.4337], ["N", 0.0, 0.5, 0.42], ["N", 0.1667, 0.8333, 0.42], ["N", 0.0, 0.0, 0.42], ["N", 0.1667, 0.3333, 0.42], ["N", 0.3333, 0.6667, 0.42], ["N", 0.3333, 0.1667, 0.42], ["N", 0.5, 0.5, 0.42], ["N", 0.6667, 0.8333, 0.42], ["N", 0.5, 0.0, 0.42], ["N", 0.6667, 0.3333, 0.42], ["N", 0.8333, 0.6667, 0.42], ["N", 0.8333, 0.1667, 0.42], ["Ga", 0.0, 0.5, 0.3781], ["Ga", 0.1667, 0.8333, 0.3781], ["Ga", 0.0, 0.0, 0.3781], ["Ga", 0.1667, 0.3333, 0.3781], ["Ga", 0.3333, 0.6667, 0.3781], ["Ga", 0.3333, 0.1667, 0.3781], ["Ga", 0.5, 0.5, 0.3781], ["Ga", 0.6667, 0.8333, 0.3781], ["Ga", 0.5, 0.0, 0.3781], ["Ga", 0.6667, 0.3333, 0.3781], ["Ga", 0.8333, 0.6667, 0.3781], ["Ga", 0.8333, 0.1667, 0.3781], ["N", 0.1667, 0.6667, 0.3644], ["N", 0.3333, 1.0, 0.3644], ["N", 0.1667, 0.1667, 0.3644], ["N", 0.3333, 0.5, 0.3644], ["N", 0.5, 0.8333, 0.3644], ["N", 0.5, 0.3333, 0.3644], ["N", 0.6667, 0.6667, 0.3644], ["N", 0.8333, 1.0, 0.3644], ["N", 0.6667, 0.1667, 0.3644], ["N", 0.8333, 0.5, 0.3644], ["N", 0.0, 0.8333, 0.3644], ["N", 1.0, 0.3333, 0.3644], ["H", 0.3333, 1.0, 0.3426], ["H", 0.1667, 0.1667, 0.3426], ["H", 0.3333, 0.5, 0.3426], ["H", 0.5, 0.8333, 0.3426], ["H", 0.6667, 0.6667, 0.3426], ["H", 0.6667, 0.1667, 0.3426], ["H", 0.8333, 0.5, 0.3426], ["H", 0.0, 0.8333, 0.3426], ["H", 1.0, 0.3333, 0.3426], ["Ga", 0.0016, 0.5027, 0.0024], ["Ga", 0.169, 0.8359, 0.0019], ["Ga", 0.9996, 0.9972, 0.9991], ["Ga", 0.169, 0.3322, 0.0014], ["Ga", 0.3355, 0.666, 0.9989], ["Ga", 0.3373, 0.1661, 0.004], ["Ga", 0.5006, 0.5024, 0.9977], ["Ga", 0.6672, 0.8337, 0.0013], ["Ga", 0.503, 0.9999, 0.9984], ["Ga", 0.6714, 0.3343, 0.9987], ["Ga", 0.8311, 0.6667, 0.0006], ["Ga", 0.8361, 0.1679, 0.0], ["N", 0.1711, 0.6678, 0.0145], ["N", 0.3391, 0.9987, 0.0145], ["N", 0.1654, 0.1628, 0.0149], ["N", 0.3357, 0.5012, 0.0132], ["N", 0.4996, 0.8325, 0.0133], ["N", 0.5055, 0.3388, 0.013], ["N", 0.6644, 0.6665, 0.0141], ["N", 0.8358, 0.0002, 0.0135], ["N", 0.6681, 0.1664, 0.0135], ["N", 0.8338, 0.5017, 0.0139], ["N", 0.9996, 0.833, 0.0139], ["N", 0.0017, 0.334, 0.0136], ["Ga", 0.168, 0.6669, 0.0559], ["Ga", 0.3348, 0.9993, 0.056], ["Ga", 0.1656, 0.1656, 0.0561], ["Ga", 0.3345, 0.5009, 0.0552], ["Ga", 0.4994, 0.8333, 0.0552], ["Ga", 0.5021, 0.3358, 0.0551], ["Ga", 0.6658, 0.6663, 0.0556], ["Ga", 0.8341, 0.0002, 0.0554], ["Ga", 0.6663, 0.1665, 0.0551], ["Ga", 0.8327, 0.5001, 0.0556], ["Ga", 0.9996, 0.8336, 0.0556], ["Ga", 1.0, 0.333, 0.0556], ["N", 0.0, 0.5, 0.0693], ["N", 0.1667, 0.8333, 0.0693], ["N", 0.0, 0.0, 0.0693], ["N", 0.1667, 0.3333, 0.0693], ["N", 0.3333, 0.6667, 0.0693], ["N", 0.3333, 0.1667, 0.0693], ["N", 0.5, 0.5, 0.0693], ["N", 0.6667, 0.8333, 0.0693], ["N", 0.5, 0.0, 0.0693], ["N", 0.6667, 0.3333, 0.0693], ["N", 0.8333, 0.6667, 0.0693], ["N", 0.8333, 0.1667, 0.0693], ["Ga", 0.0, 0.5, 0.1112], ["Ga", 0.1667, 0.8333, 0.1112], ["Ga", 0.0, 0.0, 0.1112], ["Ga", 0.1667, 0.3333, 0.1112], ["Ga", 0.3333, 0.6667, 0.1112], ["Ga", 0.3333, 0.1667, 0.1112], ["Ga", 0.5, 0.5, 0.1112], ["Ga", 0.6667, 0.8333, 0.1112], ["Ga", 0.5, 0.0, 0.1112], ["Ga", 0.6667, 0.3333, 0.1112], ["Ga", 0.8333, 0.6667, 0.1112], ["Ga", 0.8333, 0.1667, 0.1112], ["N", 0.1667, 0.6667, 0.1249], ["N", 0.3333, 1.0, 0.1249], ["N", 0.1667, 0.1667, 0.1249], ["N", 0.3333, 0.5, 0.1249], ["N", 0.5, 0.8333, 0.1249], ["N", 0.5, 0.3333, 0.1249], ["N", 0.6667, 0.6667, 0.1249], ["N", 0.8333, 1.0, 0.1249], ["N", 0.6667, 0.1667, 0.1249], ["N", 0.8333, 0.5, 0.1249], ["N", 0.0, 0.8333, 0.1249], ["N", 1.0, 0.3333, 0.1249], ["Ga", 0.1667, 0.6667, 0.1667], ["Ga", 0.3333, 1.0, 0.1667], ["Ga", 0.1667, 0.1667, 0.1667], ["Ga", 0.3333, 0.5, 0.1667], ["Ga", 0.5, 0.8333, 0.1667], ["Ga", 0.5, 0.3333, 0.1667], ["Ga", 0.6667, 0.6667, 0.1667], ["Ga", 0.8333, 1.0, 0.1667], ["Ga", 0.6667, 0.1667, 0.1667], ["Ga", 0.8333, 0.5, 0.1667], ["Ga", 0.0, 0.8333, 0.1667], ["Ga", 1.0, 0.3333, 0.1667], ["N", 0.0, 0.5, 0.1804], ["N", 0.1667, 0.8333, 0.1804], ["N", 0.0, 0.0, 0.1804], ["N", 0.1667, 0.3333, 0.1804], ["N", 0.3333, 0.6667, 0.1804], ["N", 0.3333, 0.1667, 0.1804], ["N", 0.5, 0.5, 0.1804], ["N", 0.6667, 0.8333, 0.1804], ["N", 0.5, 0.0, 0.1804], ["N", 0.6667, 0.3333, 0.1804], ["N", 0.8333, 0.6667, 0.1804], ["N", 0.8333, 0.1667, 0.1804], ["Ga", 0.0, 0.5, 0.2223], ["Ga", 0.1667, 0.8333, 0.2223], ["Ga", 0.0, 0.0, 0.2223], ["Ga", 0.1667, 0.3333, 0.2223], ["Ga", 0.3333, 0.6667, 0.2223], ["Ga", 0.3333, 0.1667, 0.2223], ["Ga", 0.5, 0.5, 0.2223], ["Ga", 0.6667, 0.8333, 0.2223], ["Ga", 0.5, 0.0, 0.2223], ["Ga", 0.6667, 0.3333, 0.2223], ["Ga", 0.8333, 0.6667, 0.2223], ["Ga", 0.8333, 0.1667, 0.2223], ["N", 0.1667, 0.6667, 0.236], ["N", 0.3333, 1.0, 0.236], ["N", 0.1667, 0.1667, 0.236], ["N", 0.3333, 0.5, 0.236], ["N", 0.5, 0.8333, 0.236], ["N", 0.5, 0.3333, 0.236], ["N", 0.6667, 0.6667, 0.236], ["N", 0.8333, 1.0, 0.236], ["N", 0.6667, 0.1667, 0.236], ["N", 0.8333, 0.5, 0.236], ["N", 0.0, 0.8333, 0.236], ["N", 1.0, 0.3333, 0.236], ["H", 0.3333, 1.0, 0.2578], ["H", 0.1667, 0.1667, 0.2578], ["H", 0.3333, 0.5, 0.2578], ["H", 0.5, 0.8333, 0.2578], ["H", 0.6667, 0.6667, 0.2578], ["H", 0.6667, 0.1667, 0.2578], ["H", 0.8333, 0.5, 0.2578], ["H", 0.0, 0.8333, 0.2578], ["H", 1.0, 0.3333, 0.2578], ["O", 0.7887, 0.1154, 0.6389], ["O", 0.0257, 0.9033, 0.7722], ["O", 0.6818, 0.1023, 0.7037], ["O", 0.3377, 0.6859, 0.643], ["O", 0.8312, 0.155, 0.9604], ["O", 0.6862, 0.0156, 0.9099], ["La", 0.3482, 0.0523, 0.6699], ["Al", 0.6659, 0.6868, 0.9455], ["O", 0.0214, 0.4972, 0.6421], ["La", 0.5771, 0.9085, 0.6647], ["O", 0.1513, 0.8539, 0.6421], ["O", 0.7129, 0.7292, 0.9098], ["Al", 0.0071, 0.735, 0.7768], ["O", 0.523, 0.3305, 0.7742], ["O", 0.328, 0.1529, 0.9652], ["O", 0.1671, 0.7402, 0.7774], ["O", 0.8783, 0.5787, 0.9005], ["Al", 0.6873, 0.0037, 0.9472], ["O", 0.7846, 0.0263, 0.7582], ["La", 0.9969, 0.7138, 0.855], ["La", 0.9869, 0.7909, 0.9279], ["O", 0.7197, 0.6295, 0.7065], ["O", 0.9652, 0.0497, 0.8103], ["Al", 0.1834, 0.1572, 0.9519], ["La", 0.4974, 0.2434, 0.9299], ["La", 0.6017, 0.6506, 0.8658], ["O", 0.0659, 0.4489, 0.7898], ["La", 0.7587, 0.8113, 0.7871], ["O", 0.7867, 0.9094, 0.7061], ["O", 0.2337, 0.1962, 0.9159], ["Al", 0.8732, 0.6317, 0.7178], ["O", 0.5117, 0.5332, 0.9577], ["O", 0.1876, 0.5634, 0.7128], ["O", 0.2404, 0.1736, 0.8026], ["O", 0.7373, 0.5246, 0.8512], ["O", 0.2914, 0.1706, 0.7439], ["O", 0.8842, 0.4936, 0.7011], ["O", 0.3157, 0.4171, 0.7809], ["O", 0.3158, 0.1874, 0.6361], ["La", 0.3175, 0.513, 0.67], ["La", 0.7062, 0.4485, 0.8023], ["Al", 0.6504, 0.7354, 0.7166], ["O", 0.4828, 0.1368, 0.8359], ["O", 0.5936, 0.5982, 0.8062], ["O", 0.9033, 0.6828, 0.8078], ["La", 0.2969, 0.4471, 0.9217], ["O", 0.699, 0.3006, 0.8945], ["Al", 0.7118, 0.4618, 0.8864], ["O", 0.5105, 0.0, 0.7662], ["O", 0.3798, 0.6383, 0.8889], ["O", 0.024, 0.0059, 0.9587], ["O", 0.1546, 0.3207, 0.641], ["O", 0.6992, 0.3299, 0.6391], ["Al", 0.1566, 0.1668, 0.6483], ["La", 0.3862, 0.9352, 0.8107], ["O", 0.6682, 0.8411, 0.9605], ["La", 0.1313, 0.3075, 0.8217], ["Al", 0.7971, 0.0638, 0.7214], ["O", 0.0505, 0.9138, 0.8839], ["Al", 0.0977, 0.006, 0.804], ["O", 0.3665, 0.6898, 0.7903], ["La", 0.8988, 0.8501, 0.6631], ["O", 0.6864, 0.3322, 0.9597], ["O", 0.0082, 0.0312, 0.6334], ["O", 0.421, 0.0522, 0.8977], ["O", 0.8088, 0.6828, 0.962], ["Al", 0.4249, 0.5699, 0.7994], ["O", 0.8332, 0.6471, 0.6402], ["La", 0.6317, 0.1038, 0.8664], ["O", 0.8844, 0.6033, 0.7543], ["La", 0.1192, 0.6825, 0.6743], ["O", 0.7525, 0.2681, 0.7673], ["O", 0.5276, 0.9945, 0.9587], ["O", 0.542, 0.4317, 0.8958], ["La", 0.9844, 0.4121, 0.742], ["O", 0.6903, 0.0406, 0.8126], ["O", 0.6926, 0.8207, 0.6397], ["Al", 0.822, 0.0258, 0.8313], ["O", 0.3572, 0.5447, 0.8356], ["O", 0.1654, 0.224, 0.8615], ["O", 0.0089, 0.795, 0.7055], ["O", 0.4386, 0.853, 0.8546], ["O", 0.5958, 0.7295, 0.7516], ["La", 0.0741, 0.0499, 0.7273], ["O", 0.0141, 0.5219, 0.9629], ["La", 0.2825, 0.1045, 0.8659], ["La", 0.8568, 0.2946, 0.6667], ["O", 0.7479, 0.8505, 0.8399], ["O", 0.0598, 0.3342, 0.9099], ["O", 0.5002, 0.7018, 0.6976], ["O", 0.1616, 0.9249, 0.8272], ["O", 0.1664, 0.7075, 0.914], ["La", 0.5396, 0.195, 0.7359], ["O", 0.1765, 0.6501, 0.8365], ["O", 0.1644, 0.8176, 0.9631], ["O", 0.5122, 0.2617, 0.6931], ["O", 0.1469, 0.0992, 0.6826], ["O", 0.967, 0.2113, 0.7179], ["La", 0.8798, 0.3593, 0.9289], ["O", 0.4791, 0.4981, 0.6408], ["O", 0.478, 0.0074, 0.6383], ["O", 0.1864, 0.3111, 0.9631], ["O", 0.3136, 0.6589, 0.9583], ["Al", 0.3283, 0.6685, 0.8548], ["La", 0.382, 0.7585, 0.7365], ["Al", 0.3464, 0.2789, 0.7743], ["O", 0.3511, 0.8756, 0.6993], ["Al", 0.692, 0.0915, 0.777], ["O", 0.8792, 0.1581, 0.8562], ["La", 0.6359, 0.4602, 0.6655], ["Al", 0.185, 0.619, 0.799], ["La", 0.9848, 0.1123, 0.8952], ["La", 0.408, 0.85, 0.9143], ["Al", 0.1633, 0.6678, 0.9504]]}, "definitions": "The barrier for holes is the channel's valence edge less the insulator's, and that for electrons is the insulator's conduction edge less the channel's. By our own rule, the glass's valence edge passes over one filled level for every 20 anions, which in oxides usually puts it 0.2 to 0.7 eV under the highest, and with nitrogen can put it further. Its conduction edge passes over up to as many empty levels that are spread over fewer than ten atoms.", "run_times": ["r²SCAN and HSE06 on the channel's crystal (4 atoms): 11 s on 16 vCPUs (Intel Xeon).", "melt, quench and vibrations of the glass with PET-MAD, 6 runs (100 atoms): 806 to 864 s each on 4 vCPUs (Intel Xeon).", "r²SCAN relaxation of the glass in the DFT code, 6 runs (100 atoms): 93 to 363 s each on 16 vCPUs (AMD EPYC, Intel Xeon).", "levels of the glass in the DFT code, once with HSE06 and twice with dielectric-dependent PBE0, 6 runs (100 atoms): 216 to 385 s each on 16 vCPUs (AMD EPYC).", "melt and quench of the insulator on the channel with PET-MAD, 10 runs (282 atoms): 1,189 to 6,987 s each on 16 vCPUs (AMD EPYC).", "r²SCAN relaxation of the stack in the DFT code, 10 runs (372 atoms): 440 to 746 s each on 16 vCPUs (AMD EPYC, Intel Xeon)."]}